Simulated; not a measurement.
{"property": "XPS core-level shifts at a defect", "host": "4H-SiC", "formula": "SiC", "space_group": "P6_3mc", "defect": "S on a site of C next to Sc on a site of Si", "symbol": "S_C–Sc_Si(+1)", "charge": 1, "series": ["Core-level shifts of S in 4H-SiC", "Core-level shifts of Sc in 4H-SiC", "Core-level shifts of the host's atoms around a guest on a site of C next to Sc on a site of Si in 4H-SiC"], "method": "Every value is calculated by DFT, and not measured, in the plane-wave PAW program VASP 6.6.1. The cell has 160 sites, on a lattice from r²SCAN in our DFT code, with one mean-value k-point, a cutoff of 410 eV and the PAW files C, S_GW, Sc_sv and Si_GW. The start is the lowest state of this charge in an earlier search of many sites, shapes and spins, in r²SCAN and HSE06. Its relaxation is in the meta-GGA r²SCAN, as a closed shell. That state's bonds, charges and core levels are used to choose at most three atoms, within 5.5 Å of the defect. On that structure, r²SCAN, the screened hybrid HSE06 and the GGA PBEsol give each one's binding energy as the difference of two total energies (ΔSCF), without and with a whole core hole. Its electron leaves the cell, the valence electrons relax, and the atoms and the other core electrons are held. The hole has no spin, and there is no spin–orbit coupling. Such an energy holds a constant of the PAW file, so only its shift is given, from a reference in the same supercell. Our own code aligns each cell with the perfect one by its far atoms' core levels, and takes out the potential of a charged defect's images, as Kumagai and Oba's point charges (Phys. Rev. B 89, 195205) in the crystal's calculated static permittivity. Bader charges are from critic2, with the smooth valence density summed in the whole density's basins, so they can differ from all-electron ones. The warm-ups start from neutral atoms' density, which in a charged cell draws a harmless warning from VASP's mixer (BRMIX).", "definitions": "A positive shift is to a higher binding energy. It's that between two peaks of one sample, with one Fermi level, in the limit of few defects. A defect that moves the Fermi level also moves all the peaks together, which isn't counted. A charged defect's own potential is counted, with no screening by free carriers or by a nearby defect of the other sign. The initial-state part is from the Kohn–Sham core level in the ground state, and the screening part is the rest, which is negative where the electrons screen the hole better than at the reference. The final state is the one that an SCF with a closed shell reached, and there are no satellites, widths or intensities. Few atoms lie beside a dilute defect, so a shift doesn't show that its peak could be seen. A small v is a vacancy.", "lab_check": "This method missed its lab check, whose mark was a mean miss of 25%. On 36 shifts of a host's atom with one or two known bonds changed, r²SCAN's mean miss was 0.63 eV, or 56% of the measured shifts' mean size (59% in HSE06 and 52% in PBEsol). Of the 34 that were measured at 0.3 eV or more, it gave 33 the right sign and 1 almost no shift, but it gave the smaller shift of Si–H in silicon the wrong sign. All are lines of O, C, Si, Ge or As, so no metal's line was checked, and none was measured at a lone defect in a bulk crystal. They are of the same bond at a surface, at an interface or in a film, where its strain, screening and charge differ. Our shift was too large in 13 of the 14 where our defect was charged (mostly O–H), and too small in 15 of the 22 where it was neutral. On 6 shifts between two forms of a guest, mostly in heavily doped or implanted samples, r²SCAN's mean miss was 2.55 eV (89%), with every sign right. Most of that miss is from two shifts in SiO₂ between forms of opposite charge, which it made about 2.5 times too large.", "known_error": "In our tests in r²SCAN, a cell about twice as large moved 35 shifts at 16 charged defects by a mean 0.02 eV (1.5% of their mean size) and at most 0.08, and 12 shifts at 6 neutral ones by a mean 0.04 eV (6%) and at most 0.15, at a deep defect in silicon. A cutoff of 600 eV with harder PAW files for the light elements moved 20 shifts by a mean 0.01 eV (0.7%). Like atoms' core levels in the perfect cells differ by up to 0.04 eV, and mostly by under 0.01, so a shift of under 0.1 eV means little. Searching 61 defects again, with three times the random moves, found a lower state at 7 of their 183 stable charges (4%).", "notes": ["In our tests on a few gas molecules, the frozen core of this PAW file for S made S 2p shifts about 6% larger than all-electron ΔSCF's in PySCF."], "lines": [{"line": "S 2p", "atom": "S1", "which": "the defect's own S", "neighbours_in_r²SCAN": "3 Si at 2.17 Å and 1 Sc at 2.46 Å", "Bader_charge_in_r²SCAN_e": -1.52, "against": "the line of S_C(+2) in the same crystal", "shift_eV": {"r²SCAN": -0.85, "HSE06": -0.83, "PBEsol": -0.8}, "agreement_between_methods": "The three methods agree on the sign. They span 0.05 eV, or 6% of their mean size.", "parts_in_r²SCAN_eV": {"initial_state": -0.9, "screening": 0.05}, "alignment_and_images_included_in_r²SCAN_eV": -0.36, "reference_sites_in_r²SCAN": [{"neighbours": "4 Si at 2.18 to 2.19 Å", "Bader_charge_e": -1.59}]}, {"line": "Sc 2p", "atom": "Sc2", "which": "the defect's own Sc", "neighbours_in_r²SCAN": "4 C at 2.07 to 2.37 Å, 1 S at 2.46 Å and 3 Si at 2.68 Å", "Bader_charge_in_r²SCAN_e": 1.66, "against": "the line of Sc_Si(-1) in the same crystal", "shift_eV": {"r²SCAN": 0.64, "HSE06": 0.65, "PBEsol": 0.59}, "agreement_between_methods": "The three methods agree on the sign. They span 0.06 eV, or 10% of their mean size.", "parts_in_r²SCAN_eV": {"initial_state": 0.66, "screening": -0.02}, "alignment_and_images_included_in_r²SCAN_eV": 0.72, "reference_sites_in_r²SCAN": [{"neighbours": "4 C at 2.11 to 2.14 Å", "Bader_charge_e": 1.7}]}, {"line": "C 1s", "atom": "C4", "which": "the C whose bonds the defect changes most, or one of several such, which is on or near a site of its own, 2.1 Å from the nearest part of the defect", "neighbours_in_r²SCAN": "3 Si at 1.82 to 1.85 Å and 1 Sc at 2.07 Å", "Bader_charge_in_r²SCAN_e": -2.61, "against": "the line of C on the same kind of site in the perfect crystal", "shift_eV": {"r²SCAN": -0.72, "HSE06": -0.73, "PBEsol": -0.65}, "shift_from_the_mean_line_of_all_its_sites_eV": {"r²SCAN": -0.74, "HSE06": -0.76, "PBEsol": -0.68}, "agreement_between_methods": "The three methods agree on the sign. They span 0.08 eV, or 11% of their mean size.", "parts_in_r²SCAN_eV": {"initial_state": -0.63, "screening": -0.09}, "alignment_and_images_included_in_r²SCAN_eV": 0.38, "reference_sites_in_r²SCAN": [{"is_this_atom's": true, "share": 0.5, "neighbours": "4 Si at 1.88 to 1.90 Å", "Bader_charge_e": -2.73, "shift_from_the_mean_eV": -0.03}, {"share": 0.5, "neighbours": "4 Si at 1.89 Å", "Bader_charge_e": -2.73, "shift_from_the_mean_eV": 0.03}]}], "structure_in_r²SCAN": {"shape": "One S lies on a 4-fold site of C, with 3 Si at 2.17 Å and 1 Sc at 2.46 Å. One Sc lies 0.66 Å from a 4-fold site of Si, with 4 C at 2.07 to 2.37 Å, 1 S at 2.46 Å and 3 Si at 2.68 Å. Those two atoms are 2.46 Å apart. The site of C that holds S is of kind 2 of 2, which has 4 Si at 1.89 Å in the perfect crystal. The site of Si that holds Sc is of kind 1 of 2, which has 4 C at 1.88 to 1.89 Å in the perfect crystal.", "largest_force_eV_per_Å": 0.02, "triplet_above_the_closed_shell_at_this_structure_and_k_point_eV": 2.66, "nearest_and_most_shifted_atoms": {"columns": "atom, x, y and z (Å from the defect's middle), Bader charge (e), and initial-state shift (eV; C 1s, S 2p, Sc 2p and Si 2p) from its own site in the perfect crystal, or for one of the defect's own atoms from its reference", "rows": ["S1 -0.002 0.000 1.232 -1.52 -0.90", "Sc2 0.002 0.000 -1.231 +1.66 +0.66", "C3 -1.793 1.026 -1.276 -2.61 -0.63", "C4 -0.006 -2.067 -1.275 -2.61 -0.63", "C5 1.800 1.039 -1.275 -2.62 -0.63", "Si6 0.001 2.021 2.015 +2.71 +0.97", "Si7 1.752 -1.006 2.016 +2.71 +0.97", "Si8 -1.757 -1.014 2.012 +2.71 +0.98", "C9 0.000 0.001 -3.605 -2.65 +1.05", "Si10 -0.003 -1.906 -3.119 +2.71 +0.23", "Si11 1.654 0.955 -3.118 +2.71 +0.24", "Si12 -1.654 0.949 -3.120 +2.71 +0.23", "C13 1.554 -2.695 1.311 -2.73 +0.54", "C14 -1.561 2.695 1.311 -2.73 +0.53", "C15 -1.560 -2.704 1.307 -2.73 +0.54", "C16 -3.123 0.001 1.307 -2.73 +0.54", "Si17 -0.001 -0.001 4.453 +2.73 +0.65"]}, "references": {"S_C(+2)": "One S lies on a 4-fold site of C, with 4 Si at 2.18 to 2.19 Å. The site of C that holds S is of kind 1 of 2, which has 4 Si at 1.88 to 1.90 Å in the perfect crystal.", "Sc_Si(-1)": "One Sc lies on a 4-fold site of Si, with 4 C at 2.11 to 2.14 Å. The site of Si that holds Sc is of kind 1 of 2, which has 4 C at 1.88 to 1.89 Å in the perfect crystal."}, "primitive_cell_Å": ["3.0779 0.0000 0.0000", "-1.5390 2.6655 0.0000", "0.0000 0.0000 10.0772"], "supercell_matrix": [[0, 4, 0], [2, -1, -1], [-5, -2, 0]], "nearest_image_Å": 12.3}, "run_times": ["r²SCAN relaxation in VASP, with core levels and a triplet's single point, 3 runs (160 atoms): 292 to 717 s each on 16 vCPUs (AMD EPYC, Intel Xeon).", "r²SCAN relaxation of the perfect cell in VASP, with core levels and Bader charges (160 atoms): 369 s on 16 vCPUs (AMD EPYC).", "r²SCAN single point in VASP, and its Bader charges in critic2, 4 runs (160 atoms): 176 to 278 s each on 16 vCPUs (AMD EPYC).", "r²SCAN single points without a core hole and with each, in VASP, from a semilocal warm-up, 4 runs (160 atoms): 341 to 2,055 s each on 16 vCPUs (AMD EPYC).", "HSE06 single point without a core hole, in VASP, from a semilocal warm-up, 4 runs (160 atoms): 411 to 710 s each on 16 vCPUs (AMD EPYC, Intel Xeon).", "HSE06 single point with a core hole, in VASP, from a semilocal warm-up, 7 runs (160 atoms): 544 to 755 s each on 16 vCPUs (AMD EPYC).", "PBEsol single points without a core hole and with each, in VASP, from a semilocal warm-up, 4 runs (160 atoms): 249 to 621 s each on 16 vCPUs (AMD EPYC).", "PBEsol single point without a core hole, in VASP, from a semilocal warm-up (160 atoms): 72 s on 16 vCPUs (AMD EPYC)."]}